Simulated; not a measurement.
{"formula": "Ca2BiF", "space_group": "P2_1/c", "property": "core-level shift in X-ray photoemission", "of": {"line": "Ca 2p", "reference": "calcium, in space group 225"}, "method": {"name": "r²SCAN without spin–orbit coupling, with a core electron taken out of one atom in a supercell of 32 atoms, and the valence electrons relaxed (ΔSCF). Our own script subtracts the reference crystal's result", "program": "VASP 6.6.1, with our DFT code and pydefect 0.10.1 for a charged supercell's images", "known_error": "Our only tests on halides were five lines of Cl, Br and I, whose shifts lay from 0.3 eV below rough measured ones to 1.7 above them, and in oxides with a gap most shifts were about 1 eV too high."}, "notes": ["The hole leaves the supercell charged. The screening part includes a correction of +0.28 eV for its periodic images, with the electrons' permittivity of 7.2 to 8.1 that our DFT code gives in r²SCAN.", "Counted from the valence band's top, as the known error's measurements of such crystals are too, a shift tells as much of that top as of the atom's charge. Counted from the Fermi level, as most spectra are, the line would lie higher by up to that top's real distance from the conduction band. The top is r²SCAN's, whose error differs between kinds of state, so a small shift between two crystals with unlike tops may be the functional's.", "If the valence band's top is mainly of the p states of Bi, spin–orbit coupling would raise it, and the shift with it, by tenths of an eV.", "The sites of Ca are numbered as the structure lists them, and a value without a site is the mean over its atoms.", "A positive shift is a higher binding energy than the reference's. The initial-state part is from the level's depth in the ground state, and the screening part is positive where the hole is screened less well than in the reference. Satellites, vibrations and surfaces are left out.", "The level's depth is from the crystal's own cell, and the screening part from two runs of the supercell with the same settings, with the hole and without. There the hole's atom is a species of its own, and the others may have softer PAW files.", "The reference was calculated at its measured structure.", "The remaining notes are on the crystal's structure and ground state.", "Without spin–orbit coupling, the gap in r²SCAN+rVV10 of a compound of Pb, Bi or Po can be far wider than the real one, as it is in PbTe and Bi₂Te₃.", "With spin–orbit coupling a gap in r²SCAN+rVV10 is usually too narrow, so it needn't be nearer the real one than the gap without."], "structure": {"cell": {"a": 9.001, "b": 6.67, "c": 7.064, "beta": 101.91}, "sites": [["Ca", "4e", 0.0428, 0.2398, 0.3807], ["Ca", "4e", 0.3574, 0.5064, 0.2185], ["Bi", "4e", 0.2821, 0.5113, 0.688], ["F", "4e", 0.0993, 0.0449, 0.6561]], "relaxed_in": "r²SCAN+rVV10", "starting_structure": "a calculated one from the Alexandria database"}, "values": {"binding_energy_from_the_valence_band_top_eV": 346.32, "binding_energy_shift_eV": 0.12, "initial_state_part_eV": -0.96, "screening_part_eV": 1.07, "binding_energy_from_the_valence_band_top_by_site_eV": {"Ca1": 346.29, "Ca2": 346.34}, "binding_energy_shift_by_site_eV": {"Ca1": 0.09, "Ca2": 0.14}, "initial_state_part_by_site_eV": {"Ca1": -1.1, "Ca2": -0.81}, "screening_part_by_site_eV": {"Ca1": 1.19, "Ca2": 0.96}, "counted_from": "the valence band's top", "reference_counted_from": "the Fermi level"}, "ground_state": {"method": "r²SCAN+rVV10", "program": "our DFT code", "energy_above_hull_meV_per_atom": 18, "magnetic_order": "none"}, "run_times": {"this_property": ["Our DFT code, r²SCAN DFPT permittivity and Born charges with their ground state (16 atoms, 48 k-points, 384-point k-mesh for the density and further k-points of its own for the field's response): 6.7 min on 16 vCPUs (Intel Xeon).", "pydefect, image-charge correction: 2 s on 4 vCPUs (AMD EPYC).", "Its runs, timed or not, include those on its reference."]}}